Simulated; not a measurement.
{"title": "A matched pair for the selective deposition of Mo: MoCl₅, with Si(nPr)(OMe)₃ as the inhibitor, on Mo(110) and on SiOCH", "precursor": "MoCl₅ [molybdenum pentachloride]", "inhibitor": "Si(nPr)(OMe)₃ [trimethoxy(propyl)silane]", "co-reactant": "H₂ [hydrogen]", "series": ["Selective deposition: MoCl₅ [molybdenum pentachloride], after each inhibitor, on two surfaces. The first is bare Mo(110), and the second is methylated amorphous SiO₂ (a model of SiOCH), with 2.8 Si–CH₃ and 1.4 OH per nm²", "Selective deposition: MoCl₅ [molybdenum pentachloride], after Si(nPr)(OMe)₃ [trimethoxy(propyl)silane], on two surfaces. The first is bare Mo(110), and the second is each member in turn"], "method": "Plane-wave PAW DFT, on periodic slabs. Learned potentials quenched any glass and proposed the poses and paths, and r²SCAN+rVV10 refined the lowest, so it gives the structures, bond lengths and charges. The other functionals' energies are single points on those structures, with hybrids only where the slab has a gap. A lower pose or path may exist, and only a few sorts of first reaction were searched. On a layer those were up to three sorts at what is left of the surface, and one attack on the inhibitor.", "known_errors": "Such calculations failed our test of whether they predict a measured selectivity. A kinetic rule, which we fixed beforehand, turned their energies into a call of growth on one surface, on the other, or with no selectivity. It was right for 22 of 50 published cases (44%), where always saying “no selectivity” is right for 25. Of the 25 selective cases it got 6 and had 3 backwards, and it called 9 of the other 25 selective. Where all the functionals agreed it was right for 19 of 38. On 24 further cases it got 11, as does that same guess. This tests the slabs, the energies and that rule together, and says nothing of any one energy's accuracy. The simpler comparisons of rates that are given here weren't tested themselves, and neither they nor the methods' agreement should be read as a forecast of whether or where a film grows. Each surface is one small, ideal patch, which is taken to stay as it is. A rate is that of the most reactive site that was found, however scarce, so a face with few such sites can seem as reactive as one with many. Steps, grain boundaries, dirt, later reactions, the precursor's decomposition in the gas and the growth of nuclei are left out, so a ratio of first steps' rates isn't a film's selectivity. This method's transition states missed our check against measurements: r²SCAN+rVV10 put 18 of 19, mostly of small molecules on silicon and metals, lower against the gas than experiments do, and was off by 0.38 eV on average (76% of their mean size, or 3.7 decades in a rate at 250 °C), and rev-vdW-DF2 by 0.30 eV (59%). A second check judged r²SCAN+rVV10's mean errors by pass marks that we fixed beforehand. Its measurements are mostly of small molecules, and its desorptions mostly of weakly bound ones, near 200 K. The 55 free-energy barriers to desorption from metals were 22% off, mostly too high, which passes, but is no better than guessing one value for all (rev-vdW-DF2 was 30% off, mostly too low, and misses). Without Au and Ag r²SCAN+rVV10's error is 32%, which would miss. The 31 on bare oxides and graphite were 18% off, which passes (rev-vdW-DF2 was 29% off, and misses). The 20 prefactors of desorption were 1.5 decades off, mostly too high, which only just passes, but is no better than guessing one value for all. The 16 free-energy barriers to a first reaction on metals were 26% off, mostly too low, which misses (rev-vdW-DF2 was 26% off, mostly too low, and misses). The 14 free-energy barriers to a layer's decomposition on metals were 51% off, mostly too high, which misses, and is no better than guessing one value for all (rev-vdW-DF2 was 50% off, and misses). The worst was four times too high, in a perfect layer that left its fragments no free site, and 3 more layers gave no value. The 10 chances that a precursor reacts at a collision were 4.2 decades off, too high in 8, which misses, and is no better than guessing one value for all (rev-vdW-DF2 was 4.0 decades off, too high in 8, and misses). About half of those references are our estimates from the dose that saturates a face, whereas the calculation is for its best site. The 12 chances that H₂ or CH₄ reacts at a collision with a metal were 1.6 decades off, too high in 12, which passes (rev-vdW-DF2 was 1.0 decades off, too high in 10, and passes). The 43 full layers' densities were 27% off, which misses. On metals the outcome was right for 42 of 43 molecules that react on heating, and 18 of 27 that leave whole, which misses. Another 5 of its slowest cases hadn't ended. No rate was checked for a precursor of Mo, Ru or Hf, on a native oxide, or for any precursor on a layer. The SiOCH slab may not be in its lowest form. ", "definitions": "Energies are electronic ones, in eV, with no zero-point term. A binding energy, a top and a reaction energy count from the surface and the molecule apart, and are negative where they lie lower. A reaction's top is its highest saddle, or what stands in for one, and its products may lie higher still. Its barrier is that top above the whole molecule's bound state, as it's given. No barrier was searched between that state and the gas or a path's start, so the desorption barrier is taken as the binding's size. A reaction's values are those of the site where its path was followed, and its product may lie lower at another. A table of the fastest reaction's rates takes each method's own fastest at each temperature. But on a layer each reaction's way in from the gas was followed too, and gives the top where it's the harder step. A layer's loss counts from the intact layer, with any co-reactant apart. It's that of one of the better-held molecules, so a weaker one may go sooner, and the last ones later. A method that has no value for it is given r²SCAN+rVV10's in the fates. Those and the uptakes are a freshly dosed layer's, before any co-reactant. A star marks what is bound to the surface, and ·H a molecule or ligand that has taken up a hydrogen.", "rates": {"about": "Rates are by transition-state theory, from each named method's energies on r²SCAN+rVV10's structures, with a value for each temperature. The spread is the range of the methods' logarithms. rev-vdW-DF2 and optB88-vdW are close kin, so their agreement shows little. Gases are ideal, with their translation, rigid rotation, symmetry number and spin. Calculated vibrations are r²SCAN+rVV10's harmonic ones, of the whole molecule and of the surface's light atoms that it engages. A small imaginary one counts as real, and any under 50 cm⁻¹ is raised to that. Vibrations from the clean face are r²SCAN+rVV10's harmonic ones for the same sort of state without the inhibitor, so they leave out any entropy that crowding takes. Estimated vibrations come from a rule of ours, which turns a gas's rigid motions into soft vibrations and is fitted to calculated ones, so their prefactors are only typical ones. On 919 calculated states, most of them outside that fit, it misses the free energy's thermal part by 12% on average (about 13-fold in a rate at 280 °C), and by far more with bulky ligands, so it's shifted to match a like calculated state where there is one. Every site is taken to cover 0.2 nm², to match the calculated one, to ignore its neighbours and to trap each molecule that strikes it while it's empty. Desorption follows from that by detailed balance. “At once” marks a constant over kT/h, about 10¹³ s⁻¹, where this theory fails and no spread is given. A reaction's rate is how fast an unreacted site is converted for good, if that were its only reaction. A product can fall back until its by-product leaves, or until a further step uses it up, which is assumed to take a second. Only the time that a site spends unreacted is counted, so a rate can exceed that step's. A reaction with no barrier, whose product lies below the bound molecule, is taken straight from the gas, with no wait as that molecule, so its rate is an upper limit. A layer's group that leaves as a molecule counts as lost only once it's in the gas. An H atom that splits off an arriving molecule on a metal is assumed not to return. The rate includes the wait for a molecule, so it can't exceed the collisions, and methods that all reach that limit may still differ on the barrier. Tunnelling, other conformers and a weakly bound molecule's free gliding are left out, so the spread isn't the whole error. These are single steps on an ideal face, and not rates of growth.", "celsius": [250, 400, 550], "pressures_Pa": {"precursor": 10, "inhibitor": 100, "co-reactant": 100}}, "surfaces": {"Mo(110)": {"is": "bare Mo(110)", "work_function_eV": {"r²SCAN+rVV10": 4.74}}, "SiOCH": {"is": "methylated amorphous SiO₂ (a model of SiOCH), with 2.8 Si–CH₃ and 1.4 OH per nm²", "note": "This is one patch of 1.5 nm² of one glass, whose sites differ from each other and from other patches'. It has strained small rings, and hollows about 5 Å deep. Its methyls are all on top, where a real low-k film also has them inside, and often pores.", "slab's_band_edges_from_the_vacuum_eV": {"r²SCAN+rVV10": {"highest_filled": -7.73, "lowest_empty": -1.43}, "HSE06-D3(BJ)": {"highest_filled": -8.57, "lowest_empty": -1.24}}}}, "precursor_on_the_clean_surfaces": {"Mo(110)": {"cell": "1.12 nm², 64 atoms before the gas, 3×3 k-points and 510 eV", "doubts": ["Some of these results are doubtful; see the notes after them."], "whole_molecule": {"held_by": "4 bonds between its Mo and the face's Mo and 8 bonds between its Cl and the face's Mo", "shortest_distances_Å": {"its Mo to the face's Mo": 2.58, "its Cl to the face's Mo": 2.41}, "its_most_stretched_bond": "Mo–Cl, by 16%", "bader_charge_of_the_bound_molecule_e": -1.8, "binding_energy_eV": {"r²SCAN+rVV10": -6.78, "rev-vdW-DF2": -6.31, "optB88-vdW": -6.23, "spread": "0.55 eV (8%)"}, "vibrations": "calculated", "desorption": {"log10_prefactor_per_second_at_400_C": 17.4, "log10_rate_constant_per_second": {"r²SCAN+rVV10": [-46.6, -32.3, -23.3], "rev-vdW-DF2": [-42.0, -28.8, -20.4], "optB88-vdW": [-41.3, -28.2, -19.9], "spread": [5.3, 4.1, 3.4]}}}, "fastest_reaction_by_r²SCAN+rVV10_at_400_C": {"equation": "MoCl₅ → MoCl₄* + Cl*", "doubts": ["Some of these results are doubtful; see the notes after them."], "sort": "scission of its Mo–Cl bond", "bader_charge_of_the_gas's_atoms_at_its_end_e": -2.19, "reaction_energy_eV": {"r²SCAN+rVV10": -7.56, "rev-vdW-DF2": -6.98, "optB88-vdW": -6.85, "spread": "0.71 eV (9%)"}, "vibrations": "calculated", "notes_on_the_results": {"doubts": ["No barrier was found on the path to its product, so its rate is an upper limit."]}}, "log10_rate_of_the_fastest_reaction_per_site_per_second": {"r²SCAN+rVV10": [4.1, 4.1, 4.0], "rev-vdW-DF2": [4.1, 4.1, 4.0], "optB88-vdW": [4.1, 4.1, 4.0], "spread": [0.0, 0.0, 0.0]}, "notes_on_the_results": {"doubts": ["The search for poses also met a reacted state (MoCl₅ → MoCl₃* + Cl* + Cl*) at about -7.7 eV in r²SCAN+rVV10, below the bound molecule and every product on the surface that is given. No path to it is given, so the molecule may be held more firmly than these values and rates suggest."]}}, "SiOCH": {"cell": "1.45 nm², 109 atoms before the gas, 1×1 k-points and 540 eV", "whole_molecule": {"held_by": "1 bond between its Mo and the face's O and 1 hydrogen bond between its Cl and the face's H", "shortest_distances_Å": {"its Mo to the face's O": 2.27, "its Cl to the face's H": 2.47}, "its_most_stretched_bond": "Mo–Cl, by 5%", "bader_charge_of_the_bound_molecule_e": -0.06, "binding_energy_eV": {"r²SCAN+rVV10": -0.8, "rev-vdW-DF2": -0.65, "optB88-vdW": -0.86, "HSE06-D3(BJ)": -0.87, "spread": "0.22 eV (27%)"}, "vibrations": "calculated", "desorption": {"log10_prefactor_per_second_at_400_C": 17.2, "log10_rate_constant_per_second": {"r²SCAN+rVV10": [10.8, 12.3, 13.1], "rev-vdW-DF2": [12.3, "at once", "at once"], "optB88-vdW": [10.3, 11.8, 12.8], "HSE06-D3(BJ)": [10.1, 11.7, 12.7], "spread": [2.2, null, null]}}}, "fastest_reaction_by_r²SCAN+rVV10_at_400_C": {"equation": "O–H* + MoCl₅ → O–MoCl₄* + HCl", "sort": "exchange of its Cl with the face's O–H", "lengths_at_its_top_Å": {"O–H, parting": 1.3, "H–Cl, forming": 1.47, "Mo–O, forming": 1.99}, "barrier_eV": {"r²SCAN+rVV10": 0.65, "rev-vdW-DF2": 0.59, "optB88-vdW": 0.6, "HSE06-D3(BJ)": 0.65, "spread": "0.06 eV (9%)"}, "top_eV": {"r²SCAN+rVV10": -0.15, "rev-vdW-DF2": -0.06, "optB88-vdW": -0.25, "HSE06-D3(BJ)": -0.22, "spread": "0.19 eV (127%)"}, "reaction_energy_with_the_by_product_in_the_gas_eV": {"r²SCAN+rVV10": -0.33, "rev-vdW-DF2": -0.28, "optB88-vdW": -0.42, "HSE06-D3(BJ)": -0.54, "spread": "0.26 eV (79%)"}, "desorption_barrier_of_the_by_product_eV": {"r²SCAN+rVV10": 0.28, "rev-vdW-DF2": 0.27, "optB88-vdW": 0.37, "HSE06-D3(BJ)": 0.33, "spread": "0.10 eV (36%)"}, "vibrations": "calculated", "log10_prefactor_per_second_at_400_C": 12.5}, "log10_rate_of_the_fastest_reaction_per_site_per_second": {"r²SCAN+rVV10": [0.8, 0.4, 0.2], "rev-vdW-DF2": [0.0, -0.3, -0.3], "optB88-vdW": [1.8, 1.2, 0.8], "HSE06-D3(BJ)": [1.5, 1.0, 0.7], "spread": [1.8, 1.5, 1.1]}}}, "inhibitor_on_the_clean_surfaces": {"Mo(110)": {"cell": "1.12 nm², 64 atoms before the gas, 3×3 k-points and 540 eV", "doubts": ["Some of these results are doubtful; see the notes after them."], "whole_molecule": {"held_by": "2 bonds between its Si and the face's Mo and 4 bonds between its O and the face's Mo", "shortest_distances_Å": {"its Si to the face's Mo": 2.6, "its O to the face's Mo": 2.15}, "its_most_stretched_bond": "Si–O, by 22%", "bader_charge_of_the_bound_molecule_e": -0.93, "binding_energy_eV": {"r²SCAN+rVV10": -2.03, "rev-vdW-DF2": -1.76, "optB88-vdW": -1.78, "spread": "0.27 eV (13%)"}, "vibrations": "calculated", "desorption": {"log10_prefactor_per_second_at_400_C": 21.2, "log10_rate_constant_per_second": {"r²SCAN+rVV10": [2.4, 6.6, 9.3], "rev-vdW-DF2": [5.0, 8.6, 10.9], "optB88-vdW": [4.8, 8.5, 10.8], "spread": [2.6, 2.0, 1.6]}}}, "fastest_reaction_by_r²SCAN+rVV10_at_400_C": {"equation": "Si(nPr)(OMe)₃ → SiC₅H₁₃O₂* + CH₂O* + H*, in which further bonds part too", "doubts": ["Some of these results are doubtful; see the notes after them."], "sort": "scission of one of its C–H bonds", "lengths_at_its_top_Å": {"C–H, parting": 1.49}, "bader_charge_of_the_gas's_atoms_at_its_end_e": -1.97, "barrier_eV": {"r²SCAN+rVV10": 0.44, "rev-vdW-DF2": 0.41, "optB88-vdW": 0.47, "spread": "0.06 eV (14%)"}, "top_eV": {"r²SCAN+rVV10": -1.59, "rev-vdW-DF2": -1.36, "optB88-vdW": -1.31, "spread": "0.28 eV (18%)"}, "reaction_energy_eV": {"r²SCAN+rVV10": -3.41, "rev-vdW-DF2": -3.03, "optB88-vdW": -2.95, "spread": "0.46 eV (13%)"}, "vibrations": "calculated and estimated", "log10_prefactor_per_second_at_400_C": 13.3, "notes_on_the_results": {"doubts": ["Bonds other than its own changed too, and the energies include that.", "Its reaction energy is that of a lower form of the product, to which no way was calculated."]}}, "log10_rate_of_the_fastest_reaction_per_site_per_second": {"r²SCAN+rVV10": [5.3, 5.2, 5.2], "rev-vdW-DF2": [5.3, 5.2, 5.0], "optB88-vdW": [5.3, 5.2, 4.9], "spread": [0.0, 0.0, 0.3]}, "other_reactions": [{"equation": "Si(nPr)(OMe)₃ → Si(nPr)(OMe)₂* + OMe*", "doubts": ["Some of these results are doubtful; see the notes after them."], "r²SCAN+rVV10": {"top_eV": -2.22, "reaction_energy_eV": -3.01}, "notes_on_the_results": {"doubts": ["Another proposed path, which might be lower, came to nothing in DFT.", "Its reaction energy is that of a lower form of the product, to which no way was calculated."]}}], "notes_on_the_results": {"doubts": ["The bound molecule has a bond far longer than in the gas (Si–O, by 22%), so it's only loosely called whole."]}}, "SiOCH": {"cell": "1.45 nm², 109 atoms before the gas, 1×1 k-points and 540 eV", "whole_molecule": {"held_by": "1 hydrogen bond between its O and the face's H", "shortest_distances_Å": {"its O to the face's H": 1.65}, "bader_charge_of_the_bound_molecule_e": 0.04, "binding_energy_eV": {"r²SCAN+rVV10": -1.0, "rev-vdW-DF2": -0.93, "optB88-vdW": -1.26, "HSE06-D3(BJ)": -1.11, "ωB97M-V": -1.05, "spread": "0.33 eV (33%)"}, "vibrations": "calculated", "desorption": {"log10_prefactor_per_second_at_400_C": 19.4, "log10_rate_constant_per_second": {"r²SCAN+rVV10": [11.0, 12.9, "at once"], "rev-vdW-DF2": [11.7, "at once", "at once"], "optB88-vdW": [8.5, 10.9, 12.5], "HSE06-D3(BJ)": [9.9, 12.1, "at once"], "ωB97M-V": [10.5, 12.5, "at once"], "spread": [3.2, null, null]}}}, "fastest_reaction_by_r²SCAN+rVV10_at_400_C": {"equation": "O–H* + Si(nPr)(OMe)₃ → O–Si(nPr)(OMe)₂* + MeOH", "doubts": ["Some of these results are doubtful; see the notes after them."], "sort": "exchange of its OMe with the face's O–H", "lengths_at_its_top_Å": {"O–H, parting": 1.46, "Si–O, parting": 1.82, "H–O, forming": 1.04, "Si–O, forming": 2.11}, "barrier_eV": {"r²SCAN+rVV10": 1.19, "rev-vdW-DF2": 1.17, "optB88-vdW": 1.21, "HSE06-D3(BJ)": 1.28, "ωB97M-V": 1.19, "spread": "0.11 eV (9%)"}, "top_eV": {"r²SCAN+rVV10": 0.19, "rev-vdW-DF2": 0.24, "optB88-vdW": -0.05, "HSE06-D3(BJ)": 0.17, "ωB97M-V": 0.14, "spread": "0.29 eV (153%)"}, "reaction_energy_with_the_by_product_in_the_gas_eV": {"r²SCAN+rVV10": -0.67, "rev-vdW-DF2": -0.62, "optB88-vdW": -0.88, "HSE06-D3(BJ)": -0.86, "ωB97M-V": -0.77, "spread": "0.26 eV (39%)"}, "desorption_barrier_of_the_by_product_eV": {"r²SCAN+rVV10": 0.34, "rev-vdW-DF2": 0.3, "optB88-vdW": 0.4, "HSE06-D3(BJ)": 0.33, "ωB97M-V": 0.34, "spread": "0.10 eV (29%)"}, "vibrations": "calculated", "log10_prefactor_per_second_at_400_C": 10.7, "notes_on_the_results": {"doubts": ["One of its bonds parts where no saddle was located, so its saddle is that of another stage."]}}, "log10_rate_of_the_fastest_reaction_per_site_per_second": {"r²SCAN+rVV10": [-6.3, -5.8, -5.4], "rev-vdW-DF2": [-6.8, -6.2, -5.7], "optB88-vdW": [-4.0, -3.9, -3.9], "HSE06-D3(BJ)": [-6.1, -5.6, -5.3], "ωB97M-V": [-5.8, -5.4, -5.1], "spread": [2.8, 2.3, 1.8]}}}, "inhibitor_layers": {"Mo(110)": {"form": "a layer of SiC₅H₁₃O₂ and CH₂O from Si(nPr)(OMe)₃, held by Si–Mo and O–Mo bonds (Si(nPr)(OMe)₃ → SiC₅H₁₃O₂* + CH₂O* + ½ H₂)", "doubts": ["Some of these results are doubtful; see the notes after them."], "molecules_in_the_cell": 3, "molecules_per_nm2": 2.0, "height_Å": 6.0, "bonds_to_the_face_of_its_largest_fragment": {"Si–Mo": {"for_each_molecule": 1.0, "mean_Å": 2.5}, "O–Mo": {"for_each_molecule": 1.7, "mean_Å": 2.25}}, "share_of_the_face_hidden_from_above": 0.97, "widest_opening_from_above_Å": 0.8, "widest_opening_with_one_missing_Å": 4.0, "energy_of_adding_the_first_eV": {"r²SCAN+rVV10": -2.9, "rev-vdW-DF2": -2.66, "optB88-vdW": -2.62, "spread": "0.28 eV (10%)"}, "loss_by_heat": {"equation": "C₅H₁₃O₂Si* → C₃H₇* + C₂H₆O₂Si*", "doubts": ["Some of these results are doubtful; see the notes after them."], "top_eV": {"r²SCAN+rVV10": 0.88, "rev-vdW-DF2": 0.86, "optB88-vdW": 0.97, "spread": "0.11 eV (12%)"}, "reaction_energy_eV": {"r²SCAN+rVV10": 0.28, "rev-vdW-DF2": 0.32, "optB88-vdW": 0.47, "spread": "0.19 eV (68%)"}, "vibrations": "calculated and estimated", "log10_rate_of_crossing_its_top_per_molecule_per_second": {"r²SCAN+rVV10": [5.1, 6.9, 8.1], "rev-vdW-DF2": [5.3, 7.1, 8.2], "optB88-vdW": [4.3, 6.2, 7.5], "spread": [1.0, 0.9, 0.7]}, "notes_on_the_results": {"doubts": ["By r²SCAN+rVV10 at 400 °C its product mostly falls back, so its rate of crossing is an upper limit on its decomposing by this path.", "A stretch of its way has no located saddle, and a higher one may lie there.", "In C₅H₁₃O₂Si* → C₃H₇* + C₂H₆O₂Si* nothing was followed to the gas. Its products lie where the path ended, which may be far above their lowest places. So the molecule may decompose nearly as fast as it crosses that top.", "Its molecules also rest on the face by a fully bonded N, O or S. Scissions at that atom weren't searched, so the layer may go far sooner than this."]}}, "loss_by_H₂": {"equation": "C₅H₁₃O₂Si* + H₂ → C₅H₁₄O₂Si + H*", "doubts": ["An estimate of a top's vibrations is raised by 0.07 eV at 500 K, which is the median excess of the calculated ones in like losses.", "Some of these results are doubtful; see the notes after them."], "top_eV": {"r²SCAN+rVV10": 0.94, "rev-vdW-DF2": 0.93, "optB88-vdW": 0.92, "spread": "0.02 eV (2%)"}, "reaction_energy_with_the_by_product_in_the_gas_eV": {"r²SCAN+rVV10": 1.07, "rev-vdW-DF2": 1.0, "optB88-vdW": 1.25, "spread": "0.25 eV (23%)"}, "vibrations": "calculated and estimated", "log10_rate_per_molecule_per_second": {"r²SCAN+rVV10": [-6.3, -3.9, -2.4], "rev-vdW-DF2": [-6.1, -3.8, -2.3], "optB88-vdW": [-6.0, -3.7, -2.2], "spread": [0.3, 0.2, 0.2]}, "notes_on_the_results": {"doubts": ["Its top has no imaginary vibration among the atoms that were moved, so it's very flat, or needs more of the face to move.", "Its saddle is very loose, or another motion's.", "A path with a saddle 1.15 eV lower was passed over, for its poorer product or its other stages.", "The layer is crowded, in that its weakest molecule gains 1.0 eV less than a lone one in r²SCAN+rVV10. Any one molecule's loss can relieve that, so a fast loss may only thin the layer."]}}, "notes_on_the_results": {"doubts": ["A lone molecule's first product reacted further as DFT relaxed it, and the layer is of what it became. In a crowded layer that might not happen.", "The program warned of the cell with 4 molecules (density in vacuum)."]}}, "SiOCH": {"form": "a layer of SiC₅H₁₃O₂ from Si(nPr)(OMe)₃, held by Si–O bonds, in place of some of the face's H (Si(nPr)(OMe)₃ + H* → SiC₅H₁₃O₂* + CH₄O)", "doubts": ["Some of these results are doubtful; see the notes after them."], "molecules_in_the_cell": 1, "molecules_per_nm2": 0.7, "height_Å": 3.7, "bonds_to_the_face": {"Si–O": {"for_each_molecule": 1.0, "mean_Å": 1.63}}, "share_of_the_face_hidden_from_above": 0.32, "widest_opening_from_above_Å": 8.2, "face's_protons_left_in_the_cell": {"O–H": 1}, "energy_of_adding_the_first_eV": {"r²SCAN+rVV10": -0.73, "rev-vdW-DF2": -0.69, "optB88-vdW": -0.93, "HSE06-D3(BJ)": -0.88, "ωB97M-V": -0.81, "spread": "0.24 eV (33%)"}, "notes_on_the_results": {"doubts": ["By r²SCAN+rVV10 this form wouldn't be taken up in 100 s at 100 Pa and then stay for a second, between 100 and 300 °C, so the layer may not form.", "The layer that we call full hides 32% of the face, not counting the face's own groups, and has an opening 8.2 Å wide. Molecules in another form might fill that."]}}}, "precursor_on_a_full_layer": {"Mo(110)": {"note": "These take the layer as given, though r²SCAN+rVV10 doesn't show it to stay at 250 or 400 or 550 °C.", "cell": "1.54 nm², with 163 atoms in the slab and its layer, 2×2 k-points and a cutoff of 540 eV", "doubts": ["Some of these results are doubtful; see the notes after them."], "not_searched": ["No further reaction was searched, since in the learned potential the precursor reacts freely with the face itself."], "whole_molecule": {"held_by": "the charge that it has traded with the surface, with no bond or hydrogen bond, going by distances", "shortest_distances_Å": {"its Cl to an inhibitor's C": 3.07}, "height_of_its_Mo_above_the_undisturbed_layer's_highest_heavy_atom_Å": 1.0, "bader_charge_of_the_bound_molecule_e": -0.87, "binding_energy_eV": {"r²SCAN+rVV10": -2.21, "rev-vdW-DF2": -1.77, "optB88-vdW": -2.07, "spread": "0.44 eV (20%)"}, "vibrations": "estimated", "desorption": {"log10_prefactor_per_second_at_400_C": 16.8, "log10_rate_constant_per_second": {"r²SCAN+rVV10": [-3.1, 1.4, 4.2], "rev-vdW-DF2": [1.1, 4.7, 6.9], "optB88-vdW": [-1.7, 2.4, 5.0], "spread": [4.2, 3.3, 2.7]}}}, "fastest_reaction_by_r²SCAN+rVV10_at_400_C": {"equation": "MoCl₅ → MoCl₄* + Cl*", "doubts": ["Some of these results are doubtful; see the notes after them."], "sort": "scission of its Mo–Cl bond", "reaction_energy_eV": {"r²SCAN+rVV10": -4.13, "rev-vdW-DF2": -3.59, "optB88-vdW": -3.53, "spread": "0.60 eV (15%)"}, "vibrations": "from the clean face and estimated", "notes_on_the_results": {"doubts": ["No barrier was found on the path to its product, so its rate is an upper limit.", "That nothing hinders its way from the gas is the learned potential's finding alone.", "The search moved inhibitors by up to 2.9 Å across the face, and the energies include that. No barrier to those moves was calculated, so the layer may block more than this shows."]}}, "log10_rate_of_the_fastest_reaction_per_site_per_second": {"r²SCAN+rVV10": [4.1, 4.1, 4.0], "rev-vdW-DF2": [4.1, 4.1, 4.0], "optB88-vdW": [4.1, 4.1, 4.0], "spread": [0.0, 0.0, 0.0]}, "notes_on_the_results": {"doubts": ["The bound precursor is partly or wholly an ion, with no bond to the face or the layer. Such ions repel, so this binding holds only for about one to a cell, and doesn't show that they would fill the sites. No hybrid checked that transfer of charge, which semilocal functionals tend to overstate."]}}, "SiOCH": "It wasn't calculated, since this layer isn't shown to stay at any of these temperatures, by any of the methods."}, "precursor_on_a_layer_with_one_molecule_missing": {"Mo(110)": {"note": "These take the layer as given, though r²SCAN+rVV10 doesn't show it to stay at 250 or 400 or 550 °C.", "cell": "1.54 nm², with 138 atoms in the slab and its layer, 2×2 k-points and a cutoff of 540 eV", "doubts": ["Some of these results are doubtful; see the notes after them."], "not_searched": ["No further reaction was searched, since in the learned potential the precursor reacts freely with the face itself."], "whole_molecule": {"held_by": "bonding of its Mo to the face's Mo and bonding of its Cl to the face's Mo", "shortest_distances_Å": {"its Mo to the face's Mo": 2.53}, "height_of_its_Mo_above_the_undisturbed_layer's_highest_heavy_atom_Å": -3.2, "bader_charge_of_the_bound_molecule_e": -2.09, "binding_energy_eV": {"r²SCAN+rVV10": -7.05, "rev-vdW-DF2": -6.55, "optB88-vdW": -6.53, "spread": "0.52 eV (7%)"}, "vibrations": "estimated", "desorption": {"log10_prefactor_per_second_at_400_C": 18.1, "log10_rate_constant_per_second": {"r²SCAN+rVV10": [-48.5, -33.7, -24.3], "rev-vdW-DF2": [-43.8, -30.0, -21.2], "optB88-vdW": [-43.6, -29.8, -21.1], "spread": [4.9, 3.9, 3.2]}}}, "fastest_reaction_by_r²SCAN+rVV10_at_400_C": {"equation": "MoCl₅ → its products* (Mo–Cl parted)", "doubts": ["Some of these results are doubtful; see the notes after them."], "sort": "the reaction of a pose as DFT relaxed it", "reaction_energy_eV": {"r²SCAN+rVV10": -7.41, "rev-vdW-DF2": -6.87, "optB88-vdW": -6.8, "spread": "0.61 eV (8%)"}, "vibrations": "estimated", "notes_on_the_results": {"doubts": ["No barrier was found on the path to its product, so its rate is an upper limit.", "That nothing hinders its way from the gas is the learned potential's finding alone."]}}, "log10_rate_of_the_fastest_reaction_per_site_per_second": {"r²SCAN+rVV10": [4.1, 4.1, 4.0], "rev-vdW-DF2": [4.1, 4.1, 4.0], "optB88-vdW": [4.1, 4.1, 4.0], "spread": [0.0, 0.0, 0.0]}, "other_reactions": [{"equation": "MoCl₅ → MoCl₄* + Cl*", "r²SCAN+rVV10": {"top_eV": -6.91, "reaction_energy_eV": -7.22}, "notes_on_the_results": {"doubts": ["At 400 °C its product mostly falls back."]}}], "notes_on_the_results": {"doubts": ["The search took the layer to a lower form. Relaxed alone in r²SCAN+rVV10, it lies 0.23 eV lower for the bound precursor, and that energy counts from it. No barrier to the layer's change was calculated."]}}, "SiOCH": "It wasn't calculated, since this layer isn't shown to stay at any of these temperatures, by any of the methods."}, "comparison": {"about": "These are calculated steps on ideal slabs, and no forecast of whether or where a film grows, even where the methods agree. A rule that we built on such steps called 22 of 50 published cases of selective deposition rightly (44%), where always saying “no selectivity” gets 25. What follows comes from the same states as the rates above. The precursor's uptake is how often an empty site gains it for at least a second. Where the bound molecule stays that long, every collision is assumed to count, less any that a calculated saddle before that state turns back. Otherwise it's the collisions times the chance of its likeliest reaction that leaves its central atom there. It has a range where a product can fall back or carry that atom off, or where the whole molecule, if it ignored its neighbours, would fill most sites but leaves within a second, as the further step that uses that state up takes a second or no time. Where r²SCAN+rVV10 has a by-product leave within that second, its calculated exit is the further step, and gives no range. By our own criterion the inhibitor stays where a lone molecule takes the layer's form within 100 s at 100 Pa, and then can't return to the gas within a second. A form that loses an H to a metal, or an acidic one to a bare metallic nitride's N or a metal's adsorbed O (whose hop to the metal is assumed), stays instead unless it's over 0.2 eV uphill in free energy, with that H adsorbed or gone as H₂ at 0.1 Pa, and always where we lack the H's energy. The layer is then taken to be complete, unless heat removes one of its molecules, or takes one over the top of a scission on a metal (other than a β hydrogen's), within a second, which may only thin it, and the precursor then has no rate. Nor has it where a form that wouldn't last crosses such a top, or loses one of two fragments other than H, sooner than it returns to the gas. Otherwise, where no form stays the surface is taken to be clean, though a few molecules may still break there, and where only another form does, whose layer wasn't calculated, the precursor has no rate. A layer is full by our own cut-off on what a further molecule gains, and a missing molecule's site is as it was before the inhibitor came. Further bonds, cross-links and reactions of a molecule's leftover ligands are left out, and only a few sorts of loss were searched. A form that has given off a by-product is assumed not to return, though on a hydroxylated oxide it might, by taking a neighbouring OH's proton.", "the_inhibitor's_fate": {"Mo(110)": {"note": "These leave out a possible way of decomposing, which wasn't searched.", "r²SCAN+rVV10": ["thins or decomposes", "thins or decomposes", "thins or decomposes"], "rev-vdW-DF2": ["thins or decomposes", "thins or decomposes", "thins or decomposes"], "optB88-vdW": ["thins or decomposes", "thins or decomposes", "thins or decomposes"]}, "SiOCH": {"r²SCAN+rVV10": ["reacts too slowly to stay", "reacts too slowly to stay", "reacts too slowly to stay"], "rev-vdW-DF2": ["reacts too slowly to stay", "reacts too slowly to stay", "reacts too slowly to stay"], "optB88-vdW": ["reacts too slowly to stay", "reacts too slowly to stay", "reacts too slowly to stay"], "HSE06-D3(BJ)": ["reacts too slowly to stay", "reacts too slowly to stay", "reacts too slowly to stay"], "ωB97M-V": ["reacts too slowly to stay", "reacts too slowly to stay", "reacts too slowly to stay"]}}, "log10_of_the_precursor's_uptake_on_Mo(110)_over_that_on_SiOCH": {"without the inhibitor": {"r²SCAN+rVV10": [3.3, 3.7, 3.9], "rev-vdW-DF2": [4.2, 4.3, 4.4], "optB88-vdW": [2.3, 2.9, 3.2], "spread": [1.9, 1.4, 1.2]}}, "at_400_C": {"the inhibitor": "By r²SCAN+rVV10, on Mo(110) the inhibitor thins or decomposes, and on SiOCH it reacts too slowly to stay. On Mo(110) heat breaks up a better-held molecule of the layer in very roughly 10^-7 s (C₅H₁₃O₂Si* → C₃H₇* + C₂H₆O₂Si*, +0.3 eV), though its fragments may rejoin. What that leaves can differ from the calculated gap. On Mo(110) the layer is of what a lone molecule went on to become (Si(nPr)(OMe)₃ → SiC₅H₁₃O₂* + CH₂O* + ½ H₂) after scission of one of its C–H bonds, which might not happen in a crowd.", "without the inhibitor": "By r²SCAN+rVV10, on Mo(110) the precursor binds by 6.8 eV and stays, and is assumed to be taken up at every collision, which is an upper limit, as any barrier on its way in is left out. On SiOCH the precursor is taken up by reacting (O–H* + MoCl₅ → O–MoCl₄* + HCl), at about 10^0 s⁻¹. Its calculated uptake is at least tenfold faster on Mo(110) by all 3 methods. It's over 1 s⁻¹ on both by r²SCAN+rVV10 and optB88-vdW."}}, "run_times": {"about": "Measured hours of all the calculations that this pair draws on, most of which other records share. A card is a GPU.", "programs": ["dft", "dft", "PET-MAD-S 1.6.0", "simple-dftd3 1.7"], "r²SCAN+rVV10": {"core_hours": 1853.37, "card_hours": 0.33}, "rev-vdW-DF2": {"core_hours": 166.95}, "optB88-vdW": {"core_hours": 144.74}, "HSE06-D3(BJ)": {"core_hours": 1.22, "card_hours": 0.08}, "ωB97M-V": {"core_hours": 0.19, "card_hours": 0.09}, "searches, and other runs": {"core_hours": 305.64, "card_hours": 0.14}}}